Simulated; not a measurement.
{"formula": "Cs6PtCl2", "space_group": "Pnnm", "property": "orbital make-up of the electronic states", "method": {"name": "r²SCAN+rVV10, with Löwdin's projections of the states", "program": "our DFT code", "known_error": "In our tests on 61 crystals, our DFT code and VASP agreed within 0.05 eV on a centre and 1 point on a share nine times in ten, but another choice of orbitals often changes a share by 10 to 60% of itself, and typically moves a centre by 0.1 eV, or by 0.3 for an early metal's d and 0.7 for a metal's p."}, "notes": ["Our DFT code projects the states on free atoms' orbitals, made orthogonal by Löwdin's method, and our own script averages over energy, so counts and shares are approximate.", "A shell's centre is the mean energy of the middle 80% of its filled states, over all its element's atoms, and its marks are the means around their 10% and 90% points. Its count includes its share of the bonds, so a formally empty shell has one too.", "Energies are from the Fermi level, and states are counted down to −12 eV, or −17 for Cs 5p and Cl 3p. A shell may have gaps between its marks, so its centre is a mean and needn't be a level. Weight in a distant band can pull a mark far out, and the centre too.", "Densities of states are of both spins, and are converged to about 5%, except beside narrow peaks and in dips. Those at the Fermi level are averaged over about 0.1 eV, so beside a steep edge they take in its tail.", "The empty d shell of Cs isn't projected on, though those of Ca, Sr and Ba are. So the other atoms' figures take in part of that weight, and can read up to about a fifth higher than they would beside one of those three.", "These states are calculated without spin–orbit coupling, which would split Cs 5p and Pt 5d."], "caution": "Some of these results are doubtful; see the notes after them.", "structure": {"cell": {"a": 8.645, "b": 8.595, "c": 14.091}, "sites": [["Cs", "4g", 0.2019, 0.3303, 0], ["Cs", "8h", 0.2233, 0.8335, 0.1658], ["Pt", "2a", 0, 0, 0], ["Cl", "4f", 0, 0.5, 0.1862]], "relaxed_in": "r²SCAN+rVV10", "starting_structure": "a calculated one from the Alexandria database"}, "values": {"filled_shells": {"Cs 5p": {"electrons_per_atom": 6.0, "centre_eV": -10.76, "lower_mark_eV": -11.0, "upper_mark_eV": -10.6}, "Pt 5d": {"electrons_per_atom": 9.7, "centre_eV": -1.95, "lower_mark_eV": -2.1, "upper_mark_eV": -1.8}, "Cl 3p": {"electrons_per_atom": 5.8, "centre_eV": -5.15, "lower_mark_eV": -5.3, "upper_mark_eV": -5.0}}, "states_at_the_fermi_level_per_eV_per_atom": 0.14, "mean_states_per_eV_per_atom_in_ranges_from_the_fermi_level": {"−1.5 to 0 eV": 0.15, "−0.3 to 0 eV": 0.33, "0 to 0.3 eV": 0.37, "0 to 1.5 eV": 0.74}, "shares_at_the_fermi_level_percent": {"Cl 3p": 2, "Pt 5d": 1, "the rest": 98}, "states_at_the_fermi_level_per_eV_per_atom_of_its_element": {"Pt 5d": 0.01, "Cl 3p": 0.01}}, "ground_state": {"method": "r²SCAN+rVV10", "program": "our DFT code", "energy_above_hull_meV_per_atom": 86, "magnetic_order": "none"}, "notes_on_the_results": {"notes": ["Within 1.5 eV of the Fermi level the density of states, per eV and atom and averaged over about 0.1 eV, is highest (1.19) at +1.30 eV. Unaveraged, it is under 0.002, as in a gap or a very light band, from about −1.83 to −0.58 eV.", "The rest of the states lies in shells that aren't named, such as most elements' outer s, or in no orbital, as between the atoms. At the Fermi level it is so large that the named shells are a poor description. Most metals' empty p shells aren't projected on, so their neighbours' counts and shares take in part of that weight.", "The remaining notes are on the crystal's structure and ground state.", "The ground state's bands, in r²SCAN+rVV10, touch or overlap only slightly, and that functional can close a real gap."]}, "run_times": {"this_property": ["Our DFT code, r²SCAN+rVV10 single point with density of states (18 atoms, 48 k-points, 320-point k-mesh for the density of states): 2.7 min on 16 vCPUs (Intel Xeon)."]}}